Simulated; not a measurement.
{"formula": "Bi2O2(SO4)", "space_group": "C2/c", "property": "point defect", "of": {"defect": "C on O's site", "site": ["O", "8f", 0.09, 0.3561, 0.7826]}, "method": {"name": "HSE06 supercell at one k-point, with the atoms held where r²SCAN left them after a search in PBEsol, and corrected for its size", "program": "VASP 6.6.1, with our DFT code for the band gap and the permittivities, and pydefect 0.10.1 for the correction", "known_error": "Only two deep acceptors' levels were checked, which were 0.06 and 0.13 eV deeper than measured."}, "notes": ["In such a compound of Bi, HSE06's gap may be too wide as well as too narrow, and the levels' depths err with it.", "The remaining notes are on the crystal's structure and ground state.", "With spin–orbit coupling a gap in r²SCAN is usually too narrow, so it needn't be nearer the real one than the gap without."], "caution": "Some of these results are doubtful; see the notes after them.", "values": {"host_band_gap_eV": 4.04, "stable_charges": [4, -2], "further_charges_may_be_stable": true, "transition_levels": [{"charges": "+4/-2", "above_valence_band_eV": 2.32, "below_conduction_band_eV": 1.71}]}, "structure": {"cell": {"a": 14.227, "b": 4.229, "c": 8.191, "beta": 106.66}, "sites": [["Bi", "8f", 0.1678, -0.0115, 0.0833], ["S", "4e", 0, 0.4499, 0.25], ["O", "8f", 0.0084, 0.246, 0.4006], ["O", "8f", 0.09, 0.3561, 0.7826], ["O", "8f", 0.248, 0.4735, 0.622]], "relaxed_in": "r²SCAN", "starting_structure": "a calculated one from the Open Quantum Materials Database"}, "ground_state": {"method": "r²SCAN", "program": "our DFT code", "energy_above_hull_meV_per_atom": 0, "magnetic_order": "none"}, "notes_on_the_results": {"notes": ["Charges from +4 to −2 were calculated, in a supercell of 90 atoms whose images lie 9.5 Å apart. There, at one mean-value k-point, away from Γ, VASP relaxed 25 defect structures with PBEsol, and then, with r²SCAN, the best at each charge that the defect held. A relaxation stops, often at its first step in the second functional, once it is predicted to gain under 4 meV more in the first or 8 meV in the second, and that gain is counted. One that runs out of steps may have up to 50 meV left. The size correction (after Kumagai and Oba) uses a static permittivity of 23 to 59 by axis. Of three sites it is on the one that is lowest at a charge of −2, by 0.21 and 0.53 eV in PBEsol. Its other charges were started only there, and on another site its levels may differ.", "VASP then ran HSE06 on eight of the defect's structures and on the perfect cell, with the atoms held. Those are the states that were stable in r²SCAN or might become so, and the hybrid hasn't tested any other charge. The valence-band top is the perfect cell's highest level, moved by r²SCAN's step from its k-point to the true top, and the gap of 4.0 eV is HSE06's by our DFT code. These values leave out spin–orbit coupling, which narrows the ground state's gap by 0.65 eV.", "As the Fermi level rises through the gap, the defect's charge goes from +4 to −2. (+4/−2) lies 2.32 eV above the valence-band top and 1.71 eV below the conduction-band bottom. It takes more than one electron at once (negative U), and there the charge +3 lies 0.51 eV higher, +2 lies 0.57 eV higher, +1 lies 0.48 eV higher, 0 lies 0.54 eV higher and −1 lies 0.41 eV higher.", "Counting from the valence-band top, the study from r²SCAN's energies, in the same gap, has (+4/−2) at 2.22 eV.", "At a charge of −2, it has 1 S at 1.64 Å and 2 Bi at 2.27 to 2.30 Å, where O had 1 S at 1.48 Å, and lies 0.3 Å off the site. At a charge of +4, it has 2 O at 1.26 Å, where O had 1 S at 1.48 Å (of which 1 S is now 1.85 Å away), and lies 0.7 Å off the site, and 2 O atoms have moved 1.1 to 1.5 Å towards the defect's site.", "At a charge of +1, HSE06 leaves a force of 0.9 eV/Å, net of any in the perfect cell, on an atom of a localised state that misses being stable by 0.48 eV, so that state might gain up to some tenths of an eV by relaxing.", "No charge more positive than +4 was calculated, though it may reach one, so a level may be missing. Only the nearest neighbours are listed, so longer bonds may be left out.", "The remaining notes are on the crystal's structure and ground state.", "Without spin–orbit coupling, a wide gap in r²SCAN of an oxide of Bi is typically within about 10% of the measured edge of absorption."]}, "run_times": {"this_property": ["Our DFT code, r²SCAN single point (18 atoms, 36 k-points): 14 s on 4 vCPUs (Intel Xeon Platinum 8259CL).", "Our DFT code, HSE06 single point with band energies (18 atoms, 25 k-points, bands at 5 k-points): 57 s on 16 vCPUs (AMD EPYC).", "Our DFT code, r²SCAN single point with band energies (18 atoms, 80 k-points, bands at 4 k-points): 14 s on 4 vCPUs (AMD EPYC).", "Our DFT code, r²SCAN DFPT Γ-point phonons, permittivity and Born charges with their ground state (18 atoms, 36 k-points, further k-points of its own for the field's response): 30 s on 16 vCPUs (AMD EPYC).", "Our DFT code, r²SCAN DFPT Γ-point phonons with their ground state (18 atoms, 144 k-points): 60 s on 16 vCPUs (AMD EPYC).", "pydefect, finite-size charge corrections, 40 runs: 2 to 11 s each on 4 vCPUs, summing to 2.1 min.", "Its runs, timed or not, include those on the perfect crystal, and the semilocal search for the defect's structures."]}}